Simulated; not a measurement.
{"formula": "Li3SmSb2", "space_group": "P-3m1", "property": "pair of antisites", "of": {"defect": "Li and Sm on each other's sites", "charge": 0}, "method": {"name": "r²SCAN supercell, relaxed in a fixed cell", "program": "our DFT code", "known_error": "It wasn't checked against measurement; in our tests larger cells changed it by up to 0.52 eV, and may change it by more where the two atoms aren't neighbours or leave their sites."}, "notes": ["Two nearby atoms of unlike elements, from among Li, Sb and Sm, were exchanged in a supercell of 54 atoms that repeats every 10.7 Å, and all atoms were relaxed in the fixed cell.", "An element's sites are numbered in the order in which the structure lists them.", "The values leave out spin–orbit coupling.", "The remaining notes are on the crystal's structure and ground state.", "Sm is calculated as trivalent, with its 4f electrons held in the core, so their moment and levels are left out. Its PAW file is pslibrary's, regenerated with an added f projector that was set by agreement with VASP.", "The ground state's values with spin–orbit coupling are our DFT code's without it, plus the changes that VASP finds in r²SCAN, since our DFT code can't add it with our PAW files that hold 4f electrons in the core."], "caution": "The crystal's structure or ground state is in some doubt; see the notes after the results.", "structure": {"cell": {"a": 4.567, "c": 7.279}, "sites": [["Li", "1a", 0, 0, 0], ["Li", "2d", "1/3", "2/3", 0.1463], ["Sm", "1b", 0, 0, 0.5], ["Sb", "2d", "1/3", "2/3", 0.7526]], "relaxed_in": "r²SCAN", "starting_structure": "a calculated one from the Materials Project"}, "values": {"energy_to_exchange_two_nearby_atoms_eV": 1.83}, "ground_state": {"method": "r²SCAN", "program": "our DFT code", "energy_above_hull_meV_per_atom": 0, "magnetic_order_without_4f_moments": "none"}, "notes_on_the_results": {"notes": ["The cheapest pair that stays exchanged is Li1–Sm (3.64 Å), whose exchange takes 1.83 eV.", "The mean distance to the atoms that were nearest to each site goes from 2.84 to 3.02 Å with Sm on Li1's site (6 Li) and from 3.21 to 3.24 Å with Li on Sm's site (6 Sb, which end at 3.10 to 3.37 Å). The only distance that shortens by 0.4 Å or more, to under 3.6 Å, is Li–Li, from 3.64 to 3.24 Å.", "A learned potential (PET-OMat) gave DFT its first guesses, and found no other low minimum by pushing the atoms around this pair, leaving aside any in which it goes back. Also relaxed: Li2–Sm (3.68 Å), 0.76 eV higher; Sb–Sm (5.58 Å), 7.31 eV higher; another Sb–Sm (5.58 Å), 7.31 eV higher. Part of that comparison is only on the relaxation's coarser k-points. Li2–Sb (2.87 Å), Li2–Sb (2.74 Å), Sb–Sm (3.21 Å) and Li2–Sb (4.41 Å) don't count, since on relaxing one of the two atoms goes back to its own site. But the exchange of Li2–Sb (2.87 Å) then leaves another defect, with an atom of Li 1.8 Å from the nearest Li site. That takes only about 1.3 eV, on the relaxation's k-points and with no further check, so the crystal may disorder more easily than its swap suggests. A further pair was relaxed only with that potential, which puts Li1–Sb (3.19 Å) higher, though it can misrank them.", "The remaining notes are on the crystal's structure and ground state.", "The ground state's bands, in r²SCAN, touch or overlap only slightly, and that functional can close a real gap."]}, "run_times": {"this_property": ["The learned potential PET-OMat, relaxations of a supercell with an antisite pair, 2 runs (54 atoms): 46 s (6 defect positions) and 49 s (3 defect positions) on 16 vCPUs (AMD EPYC).", "Our DFT code, r²SCAN relaxation in a fixed cell, 10 runs (54 atoms, 3×3×3 k-mesh): from 40 s (6 steps) to 3.2 min (20 steps) on 16 vCPUs (AMD EPYC), summing to 16 min.", "Our DFT code, r²SCAN single point, 4 runs: from 30 s (6 atoms, 1,575 k-points) to 3.1 min (54 atoms, 175 k-points) on 16 vCPUs (AMD EPYC), summing to 7.0 min.", "Our DFT code, r²SCAN single point (6 atoms, 243 k-points): 7 s on 4 vCPUs (AMD EPYC).", "Together these used 6.5 vCPU-hours.", "Its runs, timed or not, include those on the perfect crystal."]}}